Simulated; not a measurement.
{"formula": "C14H14O2S", "space_group": "Pc", "property": "orbital make-up of the electronic states", "method": {"name": "r²SCAN+rVV10, with Löwdin's projections of the states", "program": "our DFT code", "known_error": "In our tests on 61 crystals, our DFT code and VASP agreed within 0.05 eV on a centre and 1 point on a share nine times in ten, but another choice of orbitals often changes a share by 10 to 60% of itself, and typically moves a centre by 0.1 eV, or by 0.3 for an early metal's d and 0.7 for a metal's p."}, "notes": ["Our DFT code projects the states on free atoms' orbitals, made orthogonal by Löwdin's method, and our own script averages over energy, so counts and shares are approximate.", "A shell's centre is the mean energy of the middle 80% of its filled states, over all its element's atoms, and its marks are the means around their 10% and 90% points. Its count includes its share of the bonds, so a formally empty shell has one too.", "Energies are from the valence-band top, and states are counted down to −12 eV. A shell may have gaps between its marks, so its centre is a mean and needn't be a level. Weight in a distant band can pull a mark far out, and the centre too.", "The shares of the highest filled and the lowest empty state are means over any states that are degenerate with them. Those within 0.3 eV can differ, since a flatter band nearby can outweigh that state.", "The rest of the states lies in shells that aren't named, such as most elements' outer s, or in no orbital, as between the atoms.", "The remaining notes are on the crystal's structure and ground state.", "In a crystal of molecules, the gap in r²SCAN+rVV10 was typically 35 to 45% narrower than by G₀W₀ in our tests."], "caution": "Some of these results are doubtful; see the notes after them.", "structure": {"cell": {"a": 7.369, "b": 5.574, "c": 15.409, "beta": 116.84}, "sites": [["C", "2a", 0, 0.0057, 0], ["C", "2a", 0.0416, 0.1711, 0.4477], ["C", "2a", 0.0524, 0.0337, 0.5974], ["C", "2a", 0.1359, 0.3856, 0.4909], ["C", "2a", 0.1454, 0.2481, 0.6415], ["C", "2a", 0.1877, 0.4223, 0.5885], ["C", "2a", 0.4923, 0.1226, 0.9906], ["C", "2a", 0.5482, 0.3256, 0.9559], ["C", "2a", 0.5472, 0.0994, 0.0892], ["C", "2a", 0.5713, 0.1331, 0.2884], ["C", "2a", 0.6619, 0.5042, 0.0206], ["C", "2a", 0.6588, 0.2802, 0.1542], ["C", "2a", 0.717, 0.4816, 0.119], ["C", "2a", 0.7186, 0.2661, 0.2614], ["H", "2a", 0.0204, 0.1022, 0.1389], ["H", "2a", 0.1684, 0.5199, 0.4489], ["H", "2a", 0.1811, 0.2805, 0.7169], ["H", "2a", 0.2596, 0.4106, 0.1224], ["H", "2a", 0.4051, 0.0186, 0.4407], ["H", "2a", 0.4235, 0.2219, 0.2572], ["H", "2a", 0.5023, 0.345, 0.8787], ["H", "2a", 0.5008, 0.0597, 0.6144], ["H", "2a", 0.5495, 0.0511, 0.7619], ["H", "2a", 0.6265, 0.1273, 0.3669], ["H", "2a", 0.7081, 0.3371, 0.4951], ["H", "2a", 0.7491, 0.4477, 0.292], ["H", "2a", 0.8044, 0.3783, 0.6693], ["H", "2a", 0.9278, 0.1714, 0.9647], ["O", "2a", 0.1086, 0.2553, 0.2978], ["O", "2a", 0.9441, 0.1314, 0.8038], ["S", "2a", 0.9691, 0.1245, 0.3229]], "relaxed_in": "r²SCAN+rVV10", "starting_structure": "a measured one from the Crystallography Open Database"}, "values": {"filled_shells": {"C 2p": {"electrons_per_atom": 3.0, "centre_eV": -4.12, "lower_mark_eV": -8.8, "upper_mark_eV": -0.5}, "H 1s": {"electrons_per_atom": 0.7, "centre_eV": -5.1, "lower_mark_eV": -9.6, "upper_mark_eV": -2.4}, "O 2p": {"electrons_per_atom": 4.8, "centre_eV": -2.94, "lower_mark_eV": -6.5, "upper_mark_eV": -1.3}, "S 3p": {"electrons_per_atom": 1.8, "centre_eV": -6.7, "lower_mark_eV": -10.6, "upper_mark_eV": -3.4}}, "shares_within_0.3_eV_of_the_valence_band_top_percent": {"C 2p": 93, "O 2p": 3, "S 3p": 1, "H 1s": 1, "the rest": 1}, "shares_within_0.3_eV_of_the_conduction_band_bottom_percent": {"C 2p": 83, "S 3p": 5, "O 2p": 2, "H 1s": 1, "the rest": 9}, "shares_of_the_highest_filled_state_percent": {"C 2p": 91, "O 2p": 4, "S 3p": 1, "H 1s": 1, "the rest": 2}, "shares_of_the_lowest_empty_state_percent": {"C 2p": 84, "S 3p": 4, "O 2p": 2, "H 1s": 1, "the rest": 8}}, "ground_state": {"method": "r²SCAN+rVV10", "program": "our DFT code", "energy_above_hull_meV_per_atom": 171, "magnetic_order": "none"}, "notes_on_the_results": {"notes": ["What a shell has below the lowest energy that is counted, as in the 2s bands of N, O and F, is left out, so its count can be short. That limit may run through a band here, so the marks and centres of S 3p may depend on it.", "The remaining notes are on the crystal's structure and ground state.", "Its volume ends 5% smaller than in the measured structure from which it began. The calculation leaves out thermal and zero-point expansion."]}, "run_times": {"this_property": ["Our DFT code, r²SCAN+rVV10 single point with density of states (62 atoms, 60 k-points, 320-point k-mesh for the density of states): 1.7 min on 16 vCPUs (AMD EPYC)."]}}